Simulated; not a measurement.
{"formula": "TiV8Mo3", "space_group": "P3m1", "property": "electric field gradients and quadrupole couplings", "method": {"name": "r²SCAN", "program": "dft", "known_error": "In our tests on 74 crystals, 83 quadrupole couplings of various elements lay typically 10% from the measured ones, and within 25% four times in five, though small ones can be far off."}, "notes": ["The gradients are for atoms at rest. Vzz is the tensor's principal value of largest size. A coupling is the size of eQVzz/h, for the isotope's tabulated quadrupole moment Q (Stone, IAEA, INDC(NDS)-0833, 2021). A site's number counts its element's sites in the structure's order."], "caution": "Some of these results are doubtful; see the notes after them.", "values": {"sites": {"Ti": {"Vzz_1e21_V_per_m2": 0.8, "asymmetry": 0.0, "isotope": "49Ti", "quadrupole_coupling_size_MHz": 4.78, "highest_NQR_line_MHz": 1.02}, "V1": {"Vzz_1e21_V_per_m2": 2.58, "asymmetry": 0.0, "Vzz_axis": "along c", "isotope": "51V", "quadrupole_coupling_size_MHz": 3.24, "highest_NQR_line_MHz": 0.695}, "V2": {"Vzz_1e21_V_per_m2": 2.32, "asymmetry": 0.0, "Vzz_axis": "along c", "isotope": "51V", "quadrupole_coupling_size_MHz": 2.92, "highest_NQR_line_MHz": 0.625}, "V3": {"Vzz_1e21_V_per_m2": 1.49, "asymmetry": 0.93, "Vzz_axis": "at 34° to its shortest bond (to V)", "isotope": "51V", "quadrupole_coupling_size_MHz": 1.87, "highest_NQR_line_MHz": 0.363}, "V4": {"Vzz_1e21_V_per_m2": 1.48, "asymmetry": 0.54, "Vzz_axis": "at right angles to c", "isotope": "51V", "quadrupole_coupling_size_MHz": 1.86, "highest_NQR_line_MHz": 0.386}, "Mo1": {"Vzz_1e21_V_per_m2": 0.42, "asymmetry": 0.0, "isotope": "95Mo", "quadrupole_coupling_size_MHz": 0.222, "highest_NQR_line_MHz": 0.067}, "Mo2": {"Vzz_1e21_V_per_m2": 1.7, "asymmetry": 0.0, "isotope": "95Mo", "quadrupole_coupling_size_MHz": 0.904, "highest_NQR_line_MHz": 0.271}, "Mo3": {"Vzz_1e21_V_per_m2": 0.52, "asymmetry": 0.0, "isotope": "95Mo", "quadrupole_coupling_size_MHz": 0.279, "highest_NQR_line_MHz": 0.084}}}, "structure": {"cell": {"a": 4.972, "c": 7.989}, "sites": [["Ti", "1a", 0, 0, 0], ["V", "1b", "1/3", "2/3", 0.0629], ["V", "1b", "1/3", "2/3", 0.5631], ["V", "3d", 0.1639, 0.8361, 0.3149], ["V", "3d", 0.5027, 0.4973, 0.8113], ["Mo", "1a", 0, 0, 0.6231], ["Mo", "1c", "2/3", "1/3", 0.1226], ["Mo", "1c", "2/3", "1/3", 0.5027]], "relaxed_in": "r²SCAN", "starting_structure": "a calculated one from the Alexandria database"}, "ground_state": {"method": "r²SCAN", "program": "dft", "energy_above_hull_meV_per_atom": 74, "magnetic_order": "none"}, "notes_on_the_results": {"notes": ["At V3, a coarser mesh of k-points changes the gradient by 5%.", "By Löwdin's projections, V1's d orbitals hold 4.04 electrons, and dxy + dx²−y² − (dxz + dyz)/2 − dz² is −0.24, with z along the axis of Vzz; V2's d orbitals hold 4.01 electrons, and dxy + dx²−y² − (dxz + dyz)/2 − dz² is −0.31, with z along the axis of Vzz; V3's d orbitals hold 4.02 electrons, and dxy + dx²−y² − (dxz + dyz)/2 − dz² is −0.18, with z along the axis of Vzz. These counts move charge from anions to cations, so they compare only between sites with like neighbours, and to about 0.03 electron. A positive imbalance makes Vzz more positive, but uneven p orbitals, which aren't counted, often outweigh it.", "At Ti, Mo1, Mo2 and Mo3, a coarser mesh of k-points may change the gradient by up to a quarter, or by 0.04 × 10²¹ V/m² where it is small.", "Where the asymmetry is near 1, Vzz's sign and axis say little."]}, "run_times": {"this_property": ["r²SCAN single point with electric field gradients (12 atoms, 1,352 k-points): 33 s on 16 vCPUs (Intel Xeon).", "r²SCAN single point with electric field gradients (12 atoms, 700 k-points): 61 s on 4 vCPUs (Intel Xeon).", "r²SCAN single point (12 atoms, 700 k-points): 82 s on 4 vCPUs (Intel Xeon).", "Together these used 18 vCPU-minutes."]}}